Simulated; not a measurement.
{"formula": "Ti2MoPt", "space_group": "P4/mmm", "property": "electric field gradients and quadrupole couplings", "method": {"name": "r²SCAN", "program": "dft", "known_error": "These runs use's own PAW data, which differ from the ground state's."}, "notes": ["The gradients are for atoms at rest. Vzz is the tensor's principal value of largest size. A coupling is the size of eQVzz/h, for the isotope's tabulated quadrupole moment Q (Stone, IAEA, INDC(NDS)-0833, 2021).", "Spin–orbit coupling is left out, which can move the gradients at and beside Pt. In our tests it moved some heavy elements' by next to nothing, and Bi's in Bi₂Se₃ by over half.", "We haven't compared a gradient at Pt with measurement, so the known error doesn't cover it."], "caution": "Some of these results are doubtful; see the notes after them.", "structure": {"cell": {"a": 4.385, "c": 3.212}, "sites": [["Ti", "2e", 0, 0.5, 0.5], ["Mo", "1a", 0, 0, 0], ["Pt", "1c", 0.5, 0.5, 0]], "relaxed_in": "r²SCAN", "starting_structure": "a calculated one from the Open Quantum Materials Database"}, "values": {"sites": {"Ti": {"Vzz_1e21_V_per_m2": 1.94, "asymmetry": 0.36, "isotope": "49Ti", "quadrupole_coupling_size_MHz": 11.6, "highest_NQR_line_MHz": 2.45}, "Mo": {"Vzz_1e21_V_per_m2": -7.03, "asymmetry": 0.0, "isotope": "95Mo", "quadrupole_coupling_size_MHz": 3.74, "highest_NQR_line_MHz": 1.12}, "Pt": {"Vzz_1e21_V_per_m2": 30.6, "asymmetry": 0.0, "Vzz_axis": "along c"}}}, "ground_state": {"method": "r²SCAN", "program": "dft", "energy_above_hull_meV_per_atom": 30, "magnetic_order": "none"}, "notes_on_the_results": {"notes": ["By Löwdin's projections in the DFT code, Pt's d orbitals hold 8.86 electrons, and dxy + dx²−y² − (dxz + dyz)/2 − dz² is −0.05, with z along the axis of Vzz. These counts move charge from anions to cations, so they compare only between sites with like neighbours, and to about 0.03 electron. A positive imbalance makes Vzz more positive, but uneven p orbitals, which aren't counted, often outweigh it.", "The gradient at Pt is what is left of large parts that cancel.", "At Ti and Mo, a coarser mesh of k-points may change the gradient by up to a quarter, or by 0.04 × 10²¹ V/m² where it is small.", "The remaining notes are on the crystal's structure and ground state.", "The crystal lies 30 meV per atom above another structure of this formula, one from the Materials Project in space group Fm-3m."]}, "run_times": {"this_property": ["r²SCAN single point with electric field gradients (4 atoms, 15,552 k-points): 41 s on 4 vCPUs (Intel Xeon).", "r²SCAN single point with electric field gradients on a coarser k-mesh as a check (4 atoms, 6,084 k-points): 31 s on 4 vCPUs (Intel Xeon).", "r²SCAN single point (4 atoms, 3,328 k-points): 21 s on 4 vCPUs (AMD EPYC).", "Together these used 6.2 vCPU-minutes."]}}